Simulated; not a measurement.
{"formula": "MgCO3", "space_group": "R-3c", "property": "point defect", "of": {"defect": "interstitial O"}, "method": {"name": "r²SCAN supercell at one k-point, searched from several starting structures in PBEsol, corrected for its size, and set against HSE06's band edges", "program": "VASP 6.6.1, with our DFT code for the band edges and the permittivity, and pydefect 0.10.1 for the correction", "known_error": "This sort of defect wasn't checked systematically, but donors' levels deeper than 0.1 eV were 0.4 eV from measured ones on average, and anion vacancies' 0.6 eV; formation energies were 0.5 eV off for Schottky and Frenkel pairs, nearly all in halides, and a like calculation of neutral oxygen vacancies was 0.8 eV off."}, "notes": ["Charges from +2 to −2 were calculated, in a supercell of 110 atoms whose images lie 10.3 Å apart. There, at one mean-value k-point, away from Γ, VASP relaxed 16 defect structures with PBEsol, and then, with r²SCAN, the best at each charge that the defect held. A relaxation stops, often at its first step in the second functional, once it is predicted to gain under 4 meV more in the first or 8 meV in the second, and that gain is counted. One that runs out of steps may have up to 50 meV left. The size correction (after Kumagai and Oba) uses a static permittivity of 5.5 to 7.1 by axis.", "The remaining notes are on the crystal's structure and ground state.", "The gap in r²SCAN is typically 20 to 30% too narrow, by our tests."], "caution": "Some of these results are doubtful; see the notes after them.", "values": {"host_band_gap_eV": 7.16, "stable_charges": [1, 0, -2], "further_charges_may_be_stable": true, "transition_levels": [{"charges": "+1/0", "above_valence_band_eV": 1.03, "below_conduction_band_eV": 6.14}, {"charges": "0/-2", "above_valence_band_eV": 3.65, "below_conduction_band_eV": 3.51}], "formation_energy_with_fermi_level_at_valence_band_top_eV": {"+1": 3.15, "0": 4.18, "-1": 7.88, "-2": 11.49}, "formation_energy_with_fermi_level_in_mid_gap_eV": 4.18, "growth_for_these_energies": {"favours_the_defect": "most", "chemical_potentials_from_elements_at_0_K_eV": {"O": -1.1}, "in_equilibrium_with": ["O₂ gas at 1000 K and 1 bar"]}, "opposite_growth": {"chemical_potentials_from_elements_at_0_K_eV": {"O": -2.55}, "in_equilibrium_with": ["elemental C", "solid MgO from the Materials Project"], "adds_to_formation_energy_eV": 1.45}, "unpaired_electrons": {"+1": 1, "0": 0, "-2": 0}, "capture_of_a_carrier": {"charge_before": -2, "captures": "hole", "zero_phonon_line_eV": 3.61, "relaxation_energy_eV": 1.41, "mean_phonon_energy_meV": 61, "huang_rhys_factor": 23.2, "classical_barrier_to_nonradiative_capture_eV": 0.86, "emission_peak_if_radiative_eV": 2.2, "emission_width_at_300_K_eV": 0.76}}, "structure": {"cell": {"a": 4.636, "c": 14.949}, "sites": [["Mg", "6b", 0, 0, 0], ["C", "6a", 0, 0, 0.25], ["O", "18e", 0.277, 0, 0.25]], "relaxed_in": "r²SCAN", "starting_structure": "a measured one from the Crystallography Open Database"}, "ground_state": {"method": "r²SCAN", "program": "our DFT code", "energy_above_hull_meV_per_atom": 0, "magnetic_order": "none"}, "notes_on_the_results": {"notes": ["Aligned by the mean electrostatic potential, HSE06's valence-band top lies 0.94 eV below r²SCAN's, and its conduction-band bottom 0.44 eV above r²SCAN's, whose gap is 5.78 eV with the supercell's settings. Unless it is said below, a deep level stays put while those edges move, so its depth changes by that edge's shift.", "The level (0/−2) takes more than one electron at once, but there the charge −1 lies 0.04 eV higher, so near that a negative U isn't shown.", "At a charge of −2, it has 1 C at 1.39 Å and 2 Mg at 2.08 Å, and one O atom has moved 0.9 Å away from it. At a charge of 0, it has 1 C at 1.31 Å and 1 O at 1.41 Å, and one O atom has moved 0.7 Å away from it. At a charge of +1, with one unpaired electron and 47% of the atoms' spin on one O, it has 1 O at 1.37 Å.", "At a charge of +2 it or the atoms near it can rearrange, but the best such structure that was found misses being stable by 0.07 eV where it comes nearest: it has 1 O at 1.35 Å and 1 C at 1.41 Å, and one O atom has moved 0.7 Å away from it.", "From its element at 0 K, whatever else that would form, it costs 1.10 eV less.", "At a charge of −2 the defect can capture a hole from the valence-band top, which frees 3.61 eV. The atoms then move, by 2.4 amu^½ Å in mass-weighted distance, and give 1.41 eV to phonons, so the emission peaks at 2.20 eV. Of that relaxation, 0.41 eV is the correction for the cell's size, mostly for the ions' polarisation beyond it. The motion and its forces are only those within the cell. By the forces that set off that motion, the phonons' mean energy is 61 meV, and so the Huang–Rhys factor is 23. That makes the band 0.69 eV wide at half its height in the cold, and 0.76 eV at 300 K. The two states' parabolas cross 0.86 eV up, which is the classical barrier to capture without light. Any error in HSE06's gap passes into these energies. This capture is at the level (−1/−2), 3.61 eV above the valence-band top and 3.55 eV below the conduction-band bottom. That isn't among the levels above, since the state at a charge of −1 misses being stable by 0.04 eV where it comes nearest. In that state, with one unpaired electron and 90% of the atoms' spin on two O, it has 1 C at 1.39 Å and 1 Mg at 2.16 Å, and one O atom has moved 0.8 Å away from it. Stiff modes rule the phonons' mean energy, so the Huang–Rhys factor is a lower bound. The hole is taken from its band's edge, though by this method it first traps itself in this crystal, by 0.87 eV, which would lower the zero-phonon line by as much. In our tests in GaN, this method's emission peaks were 0.15 to 0.9 eV too low.", "These numbers aren't settled, and are only for information. With the Fermi level at the valence-band top, the formation energy came out at 3.22 eV at a charge of +2.", "O₂ is taken as no richer than at 1000 K and 1 bar, and all else is at 0 K. With the Fermi level less than 1.42 eV below the conduction-band bottom its energy is below zero, so it would form until it had pushed the Fermi level back.", "Each charge's spin was chosen at a k-point that splits degenerate levels, and in PBEsol unless another came close there, so a higher one may be the true one. Only its likeliest places were calculated, so a lower one may have been missed. Only the nearest neighbours are listed, so longer bonds may be left out. HSE06 often makes so wide a gap too narrow, by a few tenths of an eV or, in the widest, by over 2 eV, so levels may lie further from one edge or both than is given, and one just inside the true gap may be missed. The edges' error also passes into the formation energies of charged states, and of those with a shallow or localised carrier.", "The remaining notes are on the crystal's structure and ground state.", "Learned potentials relaxed some other structures of this formula and put them higher, and DFT didn't calculate them, so one may still be lower."]}, "run_times": {"this_property": ["Our DFT code, r²SCAN single point (10 atoms, 100 k-points): 6 s on 4 vCPUs (AMD EPYC).", "Our DFT code, HSE06 single point with band energies (10 atoms, 4×4×4 k-mesh, bands at 4 k-points): 15 s on 16 vCPUs (AMD EPYC).", "Our DFT code, r²SCAN single point with band energies (10 atoms, 200 k-points, bands at 4 k-points): 4 s on 4 vCPUs (AMD EPYC).", "Our DFT code, r²SCAN DFPT Γ-point phonons, permittivity and Born charges with their ground state (10 atoms, 100 k-points, further k-points of its own for the field's response): 9 s on 16 vCPUs (AMD EPYC).", "pydefect, finite-size charge corrections, 17 runs: 2 to 3 s each on 4 vCPUs (AMD EPYC), summing to 49 s.", "Its runs, timed or not, include those on the perfect crystal, and any on an element, but not those behind its hull of competing phases."]}}